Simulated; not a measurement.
{"formula": "B6P", "space_group": "R-3m", "property": "electronic permittivity and Born charges", "method": {"name": "HSE06 perturbation theory, with the ions held, on the structure from r²SCAN", "program": "dft", "known_error": "In our tests of HSE06 on 19 crystals without moments, the electronic permittivity was typically 2% from the measured one, and at worst 35% too low."}, "notes": ["The indices and the reflectance, at normal incidence, hold well below the gap and above the vibrations, and the polarisability is by Clausius and Mossotti's relation. A single permittivity is a mean over directions, and the single index and the reflectance follow from the mean electronic permittivity. The principal indices are listed lowest first, and the birefringence is their spread.", "Tensors have x along a and y in the plane of a and b, and a Born tensor is that of the atom at its site's listed position, with a row for each direction of the field. An element's sites are numbered in the structure's order.", "The structure's stability wasn't tested in HSE06.", "The remaining notes are on the crystal's structure and ground state.", "The gap in r²SCAN is typically 20 to 30% too narrow, by our tests."], "values": {"electronic_permittivity": 6.99, "refractive_index": 2.64, "principal_refractive_indices": [2.645, 2.645, 2.645], "birefringence": 0.001, "reflectance_below_the_gap": 0.204, "electronic_polarisability_Å3_per_formula_unit": 9.71, "electronic_permittivity_tensor": [[6.99, 0, 0], [0, 6.99, 0], [0, 0, 7.0]], "born_charges_e": [{"site": "B1", "mean": -0.08, "tensor": [[-0.05, -0.14, -0.2], [-0.14, -0.21, 0.12], [-0.31, 0.18, 0.01]]}, {"site": "B2", "mean": -0.22, "tensor": [[0.06, -0.33, 0.13], [-0.33, -0.33, -0.08], [0.28, -0.16, -0.39]]}, {"site": "P", "mean": 0.92, "tensor": [[0.81, 0, 0], [0, 0.81, 0], [0, 0, 1.14]]}]}, "measured": ["Measured: refractive index 2.8 (at 589 nm, in the basal plane, 300 K)."], "structure": {"cell": {"a": 5.98, "c": 11.829}, "sites": [["B", "18h", 0.1046, 0.8954, 0.3826], ["B", "18h", 0.1555, 0.8445, 0.5284], ["P", "6c", 0, 0, 0.0949]], "relaxed_in": "r²SCAN", "starting_structure": "a calculated one from the Materials Project"}, "ground_state": {"method": "r²SCAN", "program": "dft", "energy_above_hull_meV_per_atom": 0, "magnetic_order": "none"}, "run_times": {"this_property": ["HSE06 single point (14 atoms, 50 k-points): 8 s on 16 vCPUs (AMD EPYC).", "HSE06 DFPT permittivity and Born charges with their ground state (14 atoms, 50 k-points, 144-point k-mesh for the field's response in a reduced basis, 3×3×3 k-mesh for the exact exchange in that response): 13 min on 16 vCPUs (AMD EPYC).", "Together these used 3.6 vCPU-hours."]}}